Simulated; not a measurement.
{"formula": "Cu2ScInO4", "space_group": "P-3m1", "property": "Seebeck coefficient against doping and temperature", "of": {"carriers": "electrons"}, "method": {"name": "Boltzmann equation at a constant relaxation time, on HSE06's bands with spin–orbit coupling, as our own script fitted them to its levels and r²SCAN's", "program": "The DFT code and BoltzTraP2 26.3.1", "known_error": "In our only tests with gaps over 1 eV in r²SCAN, on three oxides and TiCoSb, whose gaps reach 2.2 eV, it fell short of all 14 measured coefficients, typically by a third. Our checks add no k-points between the lines that a note describes, so a value can occasionally be off by several times what they show, above all where many bands cross near an edge, as in a supercell."}, "notes": ["Each mass is that of one parabolic band with as many electrons and the same conductivity or Seebeck coefficient.", "The values without an axis are for grains of all orientations side by side.", "While one sign of carrier conducts, the coefficient depends on how the relaxation time changes with energy, and not on its length. The second set of values has scattering in proportion to the density of states, which in doped crystals missed measurements by more, nearly always falling short, and sometimes had the wrong sign.", "The highest power factor is sought among the dopings of 10¹⁷ to 10²¹ per cm³ that give the coefficient the carriers' own sign, and leave the Fermi level within 0.5 eV of the gap.", "Doping only moves the Fermi level in the static crystal's bands, which is crude at 10²¹ per cm³. Phonon drag and polarons are left out, and whether the crystal can be so doped or so heated isn't calculated.", "The remaining notes are on the crystal's structure and ground state.", "r²SCAN binds monovalent Cu in oxides too weakly against divalent Cu and the metal, by about 0.1 eV for each Cu atom in our test against measurement. So it makes Cu₂O unstable against CuO and Cu, though the real one is stable.", "r²SCAN puts Cu's and Ag's filled d levels too high, so such a compound's gap is typically 0.8 to 1.5 eV too narrow, and can close."], "caution": "Some of these results are doubtful; see the notes after them.", "structure": {"cell": {"a": 3.26, "c": 11.46}, "sites": [["Cu", "2d", "1/3", "2/3", 0.2455], ["Sc", "1a", 0, 0, 0], ["In", "1b", 0, 0, 0.5], ["O", "2d", "1/3", "2/3", 0.0871], ["O", "2d", "1/3", "2/3", 0.4056]], "relaxed_in": "r²SCAN", "starting_structure": "a calculated one from the Open Quantum Materials Database"}, "values": {"net_doping_per_cm3": [1e+18, 1e+19, 1e+20, 1e+21], "seebeck_coefficient_microvolt_per_K": {"300 K": [-417, -226, -80, null], "600 K": [-511, -315, -137, null], "900 K": [-561, -364, -175, null]}, "seebeck_coefficient_with_scattering_by_density_of_states_microvolt_per_K": {"300 K": [-366, -177, -49, null], "600 K": [-459, -265, -105, null], "900 K": [-518, -322, -146, null]}, "seebeck_coefficient_by_axis_microvolt_per_K": {"a": {"300 K": [-421, -230, -86, null], "600 K": [-518, -322, -143, null], "900 K": [-568, -370, -181, null]}, "c": {"300 K": [-399, -206, -42, null], "600 K": [-468, -271, -83, null], "900 K": [-506, -308, -115, null]}}, "conductivity_over_relaxation_time_1e18_per_ohm_m_s": {"300 K": [0.053, 0.52, 4.8, null], "600 K": [0.049, 0.49, 4.6, null], "900 K": [0.047, 0.46, 4.5, null]}, "conductivity_over_relaxation_time_by_axis_1e18_per_ohm_m_s": {"a": {"300 K": [0.066, 0.65, 6.3, null], "600 K": [0.064, 0.64, 6.2, null], "900 K": [0.062, 0.62, 6.1, null]}, "c": {"300 K": [0.028, 0.27, 1.7, null], "600 K": [0.02, 0.2, 1.4, null], "900 K": [0.015, 0.15, 1.1, null]}}, "fermi_level_above_the_conduction_band_bottom_eV": {"300 K": [-0.06, 0.01, 0.13, null], "600 K": [-0.18, -0.05, 0.11, null], "900 K": [-0.32, -0.13, 0.08, null]}, "conductivity_mass_in_electron_masses": {"300 K": [0.53, 0.54, 0.59, null], "600 K": [0.57, 0.58, 0.61, null], "900 K": [0.6, 0.61, 0.63, null]}, "seebeck_mass_in_electron_masses": {"300 K": [0.55, 0.56, 0.6, null], "600 K": [0.57, 0.58, 0.58, null], "900 K": [0.56, 0.56, 0.55, null]}, "highest_power_factor_over_relaxation_time_1e10_W_per_m_K2_s": {"300 K": 3.3, "600 K": 8.7, "900 K": 14}, "doping_at_that_power_factor_per_cm3": {"300 K": 4e+19, "600 K": 9e+19, "900 K": 1e+20}, "seebeck_coefficient_at_that_power_factor_microvolt_per_K": {"300 K": -124, "600 K": -145, "900 K": -158}, "gap_of_these_bands_eV": 2.1}, "ground_state": {"method": "r²SCAN", "program": "dft", "energy_above_hull_meV_per_atom": 19, "magnetic_order": "none"}, "notes_on_the_results": {"notes": ["The bands are r²SCAN's, corrected by a fit to HSE06's own levels at 54 k-points. Near the edges the fit misses a point that is left out of it by about 3 meV, on average.", "The bands have a gap of 2.10 eV, against a gap of 1.05 eV in r²SCAN with spin–orbit coupling.", "Within 0.3 eV of their bottom, the conduction bands have minima at Γ (one valley).", "The sums count the calculated bands' states within 1.2 eV of the band edges, with BoltzTraP2's limit on the Fermi function's argument (fd._FD_XMAX) set to 60. For the second set, our script finds the mean squared velocity at each energy in bins of 0.005 meV, on up to eight randomly shifted k-meshes.", "BoltzTraP2 interpolated the bands from 928 k-points that symmetry leaves distinct, and misses further points near the edges by about 1 meV. The crystal's lattice planes lie up to 11.5 Å apart, so each k-point near a band edge was put on a line of 16 across the zone, at right angles to those planes. As a check, the sums were repeated with lines of half as many, and with a Fourier series that is smoother from one line to the next, each time with other random shifts. That changes the given tables of Seebeck coefficients and conductivities by 1% or less, with a coefficient's size taken as at least 86 μV/K and at most 500.", "A null Seebeck coefficient at one doping is where the Fermi level would lie over 0.5 eV beyond the gap, which wasn't calculated."]}, "run_times": {"this_property": ["r²SCAN+SOC single point with band energies, 3 runs (8 atoms, 98 k-points): from 8 s (bands at 54 k-points) to 18 s (bands at 158 k-points) on 16 vCPUs (AMD EPYC), summing to 42 s.", "r²SCAN+SOC single point with band energies, 3 runs (8 atoms, 98 k-points): from 8 s to 12 s (both of those: bands at 7 k-points) on 4 vCPUs (AMD EPYC), summing to 32 s.", "Gaussian-process model of a hybrid's correction to the bands, 3 runs: 1 to 2 s each on 4 vCPUs (Intel Xeon), summing to 5 s.", "HSE06+SOC single point with band energies, 2 runs (8 atoms, 36 k-points, light settings): 64 s (bands at 20 k-points) and 65 s (bands at 27 k-points) on 16 vCPUs (AMD EPYC).", "r²SCAN+SOC single point with band energies, 5 runs (8 atoms, 98 k-points, bands at 143 k-points): 8 to 27 s each on 16 vCPUs, summing to 62 s.", "BoltzTraP2, band interpolation and Boltzmann transport, 3 runs (8 atoms, 4 bands): from 21 s (480 irreducible k-points) to 28 s (928 irreducible k-points) on 4 vCPUs (Intel Xeon), summing to 72 s.", "BoltzTraP2, band interpolation and search for valleys (8 atoms, 4 bands, 219 irreducible k-points): 5 s on 4 vCPUs (Intel Xeon).", "Together these used 70 vCPU-minutes."]}}